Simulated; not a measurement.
{"conductor": "Al3Sc (L12)", "boundary": "Σ3 (112)[1-10] symmetric tilt boundary", "disorientation_deg": 60.0, "guest": "S in place of Sc", "series": ["The resistance that guests add to the Σ3 (112)[1-10] symmetric tilt boundary of Al3Sc (L12)", "The resistance that S adds to conductors' grain boundaries"], "method": "Landauer transmission at zero bias between two semi-infinite perfect crystals, from plane-wave PAW DFT in our DFT code, in r²SCAN, PBEsol and LAK (the meta-GGA of Lebeda, Aschebrock and Kümmel), all on one structure. The junction's potential comes from a slab of 236 atoms, with about 15 Å or more of each crystal, k-points that span 38 Å or more, a Gaussian smearing of 0.1 eV and no search for lower electronic states. Each crystal's potential comes from a bulk run of its own. The plane waves fade out smoothly around 330 eV in r²SCAN, 300 eV in PBEsol and 570 eV in LAK. The conductance per area, G, is averaged over the electrons' energies at 300 K, with the atoms at rest, and is summed over 396 inequivalent k-points in r²SCAN, which the program refined. With G₁ and G₂ the perfect crystals' ballistic conductances, the specific resistance is 1/G − (1/G₁ + 1/G₂)/2, a formula that takes the arriving electrons' directions to be randomised. 1 fΩ m² is 10⁻¹⁵ Ω m². Those sizes and methods are of the cell with 1.22 guests per nm². The clean boundary has the same cutoffs, in its own repeat.", "structure_found_by": "The clean boundary is flat, ordered and at 0 K. 9,263 trials on interatomic potentials, ranked by the learned potential PET-MAD, proposed its forms, at the crystal's own composition. r²SCAN relaxed the best in a periodic bicrystal, whose boundaries are about 13 Å apart, and this is the lowest that ended soundly, or the simplest that ties with it. It was then set between two perfect crystals at r²SCAN's lattice, which were held at the offset of that bicrystal's grains, and r²SCAN relaxed the 19 Å between them again, in a slab with about 7 Å or more of each. At 0.61 guests per nm², a learned potential proposed the guest's sites, r²SCAN relaxed 6 of them, and the lowest sound one was taken. Each denser cell starts from that site in a smaller repeat, with no new search, so it needn't be the lowest form at its coverage, and whether it would form wasn't calculated. Every cell was relaxed as a bicrystal with guests at one of its two boundaries, whose grains could part and slide, and then between perfect crystals as the clean one was. The guests are an ordered array, and not a random one. The dilute guest had no moment over 0.1 μB, so no cell has spin.", "tests": "On 15 ordered grain boundaries in 11 conductors, 25 Å of each crystal in the slab changed the resistance by at most 0.5%. Relaxing a region about 10 Å thicker around each of those boundaries changed its resistance by at most 2%. As a second code, SIESTA with TBtrans repeated 200 of our smaller ordered boundaries in PBEsol, on the same structures and by the same formula. Of those, 95 had a guest, and 183 were drawn at random. It gave no result on 2 more. Our DFT code's whole resistance differed from SIESTA's by a median 1.3%, and by at most 20%. In seven null tests, in which the guest was the host's own atom in a shaken supercell, the resistance came within 1.5% of the clean boundary's, and our margin for a real change is twice that. Without the refined run, what the guests add in the main method moved by a median 0.2% of the clean boundary's resistance, and by at most 3%, in 51 cells of 19 cases. A null test at copper's coherent twin was then 3.6% off, so without that run the margin is 7% at a boundary that reflects under a tenth.", "lab_check": "We found no usable measurement of what a known amount of an impurity adds to a boundary's resistance. On elemental metals' clean boundaries this method missed its lab check, as in earlier studies, since real polycrystals resisted up to several times as much.", "the_dilute_site": {"about": "In r²SCAN, PBEsol and RPBE, on r²SCAN's structures, scaled to each method's lattice, at a fixed length and at 0 K. A negative energy favours the boundary over the guest's lowest such site in the bulk. In 20 tests, twice the area moved such an energy by about 0.04 eV on average (3 to 6% of the mean size), and by 0.2 eV at most. The lab check above isn't of these energies.", "sort": "in place of Sc", "distance_from_the_boundary's_plane_A": 0.89, "segregation_energy_eV": {"r²SCAN": -1.98, "PBEsol": -1.87, "RPBE": -1.68}}, "by_coverage": [{"guests_per_nm2": 0.61, "guests'_spacing_along_their_rows_and_between_those_A": [13.6, 12.1], "doubts": ["Some of these results are doubtful; see the notes after them."], "results": {"r²SCAN": {"specific_resistance_fOhm_m2": 1.83, "conductance_per_fOhm_m2": 0.2773, "perfect_crystal's_ballistic_conductance_per_fOhm_m2": 0.562, "percent_of_channels_reflected": 50.7, "program's_estimate_of_the_k_sum's_error_in_the_conductance_percent": 0.6}, "PBEsol": {"specific_resistance_fOhm_m2": 1.79, "conductance_per_fOhm_m2": 0.2809, "perfect_crystal's_ballistic_conductance_per_fOhm_m2": 0.565, "percent_of_channels_reflected": 50.3, "program's_estimate_of_the_k_sum's_error_in_the_conductance_percent": 0.6}, "LAK": {"specific_resistance_fOhm_m2": 1.84, "conductance_per_fOhm_m2": 0.276, "perfect_crystal's_ballistic_conductance_per_fOhm_m2": 0.562, "percent_of_channels_reflected": 50.9, "program's_estimate_of_the_k_sum's_error_in_the_conductance_percent": 0.5}}, "clean_boundary's_specific_resistance_fOhm_m2": {"r²SCAN": 1.78, "PBEsol": 1.74, "LAK": 1.77}, "added_resistance_fOhm_m2": {"r²SCAN": 0.05, "PBEsol": 0.05, "LAK": 0.07}, "added_as_percent_of_the_clean": {"r²SCAN": 3, "PBEsol": 3, "LAK": 4}, "agreement": "The change is within our margin of 3% in some of the methods.", "in_r²SCAN": {"guest's_neighbours_within_1.25_times_its_shortest_bonds_A": {"Al": [2.44, 2.44], "Sc": [2.55, 2.8, 2.8]}, "widening_over_the_clean_boundary_A": 0.05, "grains'_slide_from_the_start_A": 0.07, "largest_change_in_a_distance_under_3.5_A_from_the_start_A": 0.04, "guest's_Bader_charge_e": -1.63}, "notes_on_the_results": {"doubts": ["In r²SCAN and PBEsol and LAK this cell or the clean one lacks the second, refined self-consistent run, so their difference is less sure.", "In the transmission's longer slab r²SCAN leaves a force of 0.10 eV/Å on a relaxed atom."]}}, {"guests_per_nm2": 1.22, "guests'_spacing_along_their_rows_and_between_those_A": [7.1, 11.6], "doubts": ["Some of these results are doubtful; see the notes after them."], "results": {"r²SCAN": {"specific_resistance_fOhm_m2": 1.96, "conductance_per_fOhm_m2": 0.2674, "perfect_crystal's_ballistic_conductance_per_fOhm_m2": 0.561, "percent_of_channels_reflected": 52.4, "program's_estimate_of_the_k_sum's_error_in_the_conductance_percent": 0.8}, "PBEsol": {"specific_resistance_fOhm_m2": 1.91, "conductance_per_fOhm_m2": 0.2717, "perfect_crystal's_ballistic_conductance_per_fOhm_m2": 0.564, "percent_of_channels_reflected": 51.8, "program's_estimate_of_the_k_sum's_error_in_the_conductance_percent": 0.8}, "LAK": {"specific_resistance_fOhm_m2": 1.99, "conductance_per_fOhm_m2": 0.2654, "perfect_crystal's_ballistic_conductance_per_fOhm_m2": 0.561, "percent_of_channels_reflected": 52.7, "program's_estimate_of_the_k_sum's_error_in_the_conductance_percent": 0.7}}, "clean_boundary's_specific_resistance_fOhm_m2": {"r²SCAN": 1.78, "PBEsol": 1.74, "LAK": 1.77}, "added_resistance_fOhm_m2": {"r²SCAN": 0.18, "PBEsol": 0.17, "LAK": 0.21}, "added_as_percent_of_the_clean": {"r²SCAN": 10, "PBEsol": 10, "LAK": 12}, "agreement": "All 3 methods with a value have it raise the resistance, by 10% to 12%.", "in_r²SCAN": {"guest's_neighbours_within_1.25_times_its_shortest_bonds_A": {"Al": [2.4, 2.4], "Sc": [2.56, 2.85, 2.85]}, "widening_over_the_clean_boundary_A": 0.11, "grains'_slide_from_the_start_A": 0.3, "largest_change_in_a_distance_under_3.5_A_from_the_start_A": 0.24, "guest's_Bader_charge_e": -1.65}, "notes_on_the_results": {"doubts": ["In r²SCAN and PBEsol and LAK this cell or the clean one lacks the second, refined self-consistent run, so their difference is less sure.", "In the transmission's longer slab r²SCAN leaves a force of 0.10 eV/Å on a relaxed atom."]}}], "the_boundary": {"about": "In r²SCAN, for the clean boundary in the periodic bicrystal. A bond joins unlike atoms within 3.61 Å. An atom is disturbed if its neighbours lie, as a root mean square, over a tenth of the shortest bond from their places in either grain.", "lattice_constants_A": [4.087, 4.087, 4.087], "energy_J_m2": 0.94, "excess_volume_A3_per_A2": 0.29, "repeat's_area_A2": 81.8, "the_boundary's_plane_is": "no mirror or glide plane", "disturbed_atoms_per_nm2": 31.8, "net_bonds_missing_per_nm2": 4.9, "shortest_distances_A": {"bicrystal": {"Al–Al": 2.67, "Al–Sc": 2.76, "Sc–Sc": 3.05}, "bulk": {"Al–Al": 2.89, "Al–Sc": 2.89, "Sc–Sc": 4.09}}}, "structure_at_1.22_guests_per_nm2": {"guest's_place_among_the_atoms_between_counted_from_0": 48, "repeat_in_the_plane_A": [[11.5587, 0.0, 0.0], [0.0, 7.0782, 0.0]], "lower_crystal": {"fills_the_heights_below_A": 3.12, "vectors_A": [[5.7793, 0.0, 0.0], [0.0, 7.0782, 0.0], [-2.8897, 2.3594, 1.6684]], "atoms_A": [["Sc", 5.779, 2.255, 6.039], ["Al", 4.335, 2.255, 8.542], ["Al", 7.224, 2.255, 8.542], ["Al", 5.779, 4.615, 7.708]]}, "atoms_between_A": [["Al", 1.45, 2.259, 3.533], ["Al", 4.331, 2.259, 3.533], ["Al", 7.228, 2.259, 3.533], ["Al", 10.109, 2.259, 3.533], ["Al", 0.0, 6.963, 4.378], ["Al", 5.779, 6.966, 4.377], ["Sc", 8.669, 6.968, 4.367], ["Sc", 2.889, 6.968, 4.367], ["Al", 10.117, 4.619, 5.221], ["Al", 1.442, 4.619, 5.221], ["Al", 4.338, 4.618, 5.221], ["Al", 7.221, 4.618, 5.221], ["Al", 8.67, 2.258, 6.02], ["Al", 2.889, 2.258, 6.02], ["Sc", 5.779, 2.251, 6.03], ["Sc", 0.0, 2.253, 6.023], ["Al", 10.112, 6.96, 6.883], ["Al", 1.447, 6.96, 6.883], ["Al", 4.332, 6.958, 6.885], ["Al", 7.227, 6.958, 6.885], ["Al", 0.0, 4.615, 7.761], ["Al", 5.779, 4.611, 7.757], ["Sc", 2.898, 4.614, 7.769], ["Sc", 8.66, 4.614, 7.769], ["Al", 10.112, 2.237, 8.475], ["Al", 1.447, 2.237, 8.475], ["Al", 7.221, 2.234, 8.478], ["Al", 4.338, 2.234, 8.479], ["Sc", 0.0, 6.969, 9.4], ["Sc", 5.779, 6.977, 9.401], ["Al", 8.668, 6.954, 9.414], ["Al", 2.891, 6.954, 9.414], ["Al", 1.451, 4.695, 10.44], ["Al", 10.108, 4.695, 10.44], ["Al", 7.23, 4.704, 10.509], ["Al", 4.329, 4.705, 10.509], ["Sc", 8.66, 2.298, 10.829], ["Sc", 2.899, 2.298, 10.829], ["Al", 0.0, 2.317, 10.895], ["Al", 5.78, 2.301, 10.925], ["Al", 1.472, 0.008, 11.962], ["Al", 10.087, 0.008, 11.962], ["Al", 4.3, -0.008, 11.983], ["Al", 7.259, -0.008, 11.983], ["Al", 7.194, 2.748, 13.155], ["Al", 4.365, 2.748, 13.155], ["Al", 10.063, 2.553, 13.158], ["Al", 1.496, 2.553, 13.158], ["S", 0.001, 4.373, 13.635], ["Al", 5.78, 5.246, 13.724], ["Sc", 2.747, 5.1, 13.786], ["Sc", 8.812, 5.1, 13.786], ["Al", 4.361, 0.414, 14.727], ["Al", 7.199, 0.414, 14.727], ["Al", 10.167, 0.374, 14.741], ["Al", 1.393, 0.374, 14.741], ["Al", 2.89, 2.781, 15.596], ["Al", 8.67, 2.781, 15.596], ["Sc", 5.78, 2.825, 15.605], ["Sc", 0.001, 2.797, 15.647], ["Al", 4.345, 5.177, 16.361], ["Al", 7.215, 5.177, 16.361], ["Al", 10.082, 5.142, 16.466], ["Al", 1.478, 5.142, 16.466], ["Al", 5.78, 0.409, 17.229], ["Al", 0.001, 0.394, 17.239], ["Sc", 2.895, 0.415, 17.268], ["Sc", 8.665, 0.415, 17.268], ["Al", 4.332, 2.783, 18.089], ["Al", 7.228, 2.783, 18.089], ["Al", 10.109, 2.766, 18.124], ["Al", 1.451, 2.766, 18.124], ["Sc", 5.78, 5.134, 18.905], ["Al", 2.896, 5.129, 18.918], ["Al", 8.664, 5.129, 18.918], ["Sc", 0.001, 5.133, 18.932], ["Al", 10.113, 0.411, 19.776], ["Al", 7.222, 0.407, 19.765], ["Al", 4.338, 0.407, 19.765], ["Al", 1.447, 0.411, 19.776], ["Al", 0.001, 2.771, 20.615], ["Al", 5.78, 2.775, 20.606], ["Sc", 2.894, 2.767, 20.602], ["Sc", 8.666, 2.767, 20.602], ["Al", 1.451, 5.132, 21.439], ["Al", 10.109, 5.132, 21.439], ["Al", 7.226, 5.131, 21.438], ["Al", 4.334, 5.131, 21.438], ["Al", 2.891, 0.413, 22.277], ["Al", 8.669, 0.413, 22.277], ["Sc", 5.78, 0.412, 22.27], ["Sc", 0.001, 0.411, 22.272]], "upper_crystal": {"fills_the_heights_above_A": 22.699, "vectors_A": [[-5.7793, 0.0, 0.0], [0.0, -7.0782, 0.0], [2.8897, -2.3594, 1.6684]], "atoms_A": [["Sc", 0.001, 5.137, 18.945], ["Al", 1.445, 5.137, 21.448], ["Al", -1.444, 5.137, 21.448], ["Al", 0.001, 2.778, 20.614]]}}, "run_times": ["r²SCAN relaxation between two leads, in our DFT code (156 atoms): 12 s on one H200.", "r²SCAN relaxation of a bicrystal and its third vector, in our DFT code, 4 runs (120 to 240 atoms): 41 to 171 s each on 32 vCPUs (AMD EPYC, AMD EPYC 9755, Intel Xeon).", "r²SCAN relaxation between two leads, in our DFT code, 2 runs (156 to 312 atoms): 75 to 170 s each on 32 vCPUs (AMD EPYC, Intel Xeon).", "r²SCAN transmission in our DFT code (472 atoms): 309 s on one H100.", "PBEsol transmission in our DFT code (472 atoms): 250 s on one H100.", "LAK transmission in our DFT code (472 atoms): 2,015 s on one H100.", "r²SCAN transmission in our DFT code, 2 runs (236 atoms): 1,796 to 3,071 s each on 32 vCPUs (Intel Xeon).", "PBEsol transmission in our DFT code, 2 runs (236 atoms): 2,206 to 4,386 s each on 32 vCPUs (Intel Xeon).", "LAK transmission in our DFT code, 2 runs (236 atoms): 2,764 to 4,909 s each on 32 vCPUs (AMD EPYC)."]}